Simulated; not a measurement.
{"title": "Bi (adatom) + Ge (top layer) → Bi (top layer) + Ge (adatom), on Ge(001)-2×1, with its path", "sort": "an adatom's exchange into the top layer", "process": "epitaxy on Ge from the vapour, or its doping, pretreatment or contamination", "equation": "Bi (adatom) + Ge (top layer) → Bi (top layer) + Ge (adatom)", "surface": "Ge(001)-2×1: rows of dimers, eight to a cell. It is clean. Before the step it holds one adatom, in the lowest place that was found outside the top layer. The displaced atom ends wherever the lowest path that was found leaves it, which needn't be its own lowest place.", "series": [{"series": "an adatom's exchange into the top layer, as the dopant changes (crystal: Ge; face: (001)-2×1; cover: none)", "what_changes": "the dopant", "here": "Bi"}, {"series": "an adatom's exchange into the top layer, as the crystal changes (dopant: Bi; face: (001)-2×1; cover: none)", "what_changes": "the crystal", "here": "Ge"}], "method": {"slab": "The slab has 7 atomic layers, and was built at the bulk's r²SCAN+rVV10 lattice constants. Its lowest two layers are held, as is the underside's ending of H. The top's reconstruction and cover were chosen, and weren't tested against others. For this record DFT relaxed all but the 64 held atoms of the slab's 145 (BiGe₁₁₂H₃₂), in a periodic cell of 16.00 by 16.00 Å at 90° (2.56 nm²) that is 25 Å high.", "dft": "Plane-wave PAW DFT in our DFT code, with a cutoff of 510 eV (around which the plane waves fade out), the single k-point (0.25, 0.25), Gaussian smearing of 0.02 eV and a dipole correction. Structures were converged on r²SCAN+rVV10's own forces, to 0.03 eV/Å unless a doubt says otherwise, by our optimiser, in which a learned potential only chooses the next point. Each energy is then a single point with a search for lower electronic states, magnetic ones included. The values in HSE06-D3(BJ), rev-vdW-DF2 and RPBE are such single points on r²SCAN+rVV10's structures, and not those methods' own minima or saddles. RPBE has no dispersion term, so can put a state that dispersion binds, as it does a large adsorbed molecule, far too high.", "search": "Paths were searched with the potential PET-MAD (PET-MAD-S 1.6, learned from r²SCAN without spin), with D3(BJ) added. It relaxed 32 chains of images to 8 given ends, and found 32 paths, repeats included. 5 of the lowest paths were then tried in DFT. The record gives one that runs downhill from the gas if there is one, and otherwise the lowest, preferring those without side reactions. Each saddle has a negative curvature in DFT, and was followed down on both sides. A lower path, or another reaction altogether, may exist.", "zero_point_terms": "They are harmonic, from the vibrations of 6 atoms at and around the reacting bonds, with all the others held. Each is for r²SCAN+rVV10's own states, and needn't suit a method whose value is between others. ", "warnings": "The optimiser's points go through the program's interface for dynamics, which can warn of a trajectory's energy whenever the search jumps to an unrelated structure. A real change of electronic state at a given structure shows against its single point, and is then listed as a doubt."}, "known_errors": ["This sort of step hasn't been checked against measurements. Where 17 of our saddles' energies from the gas were set against experiments, mostly for small molecules on silicon and metals, r²SCAN+rVV10 was off by 0.38 eV on average (70% of their mean size), and too low in 16. On the same structures the error was 0.30 eV (55%) in rev-vdW-DF2, 0.28 eV (51%) in RPBE.", "In 94 random steps of this kind, a second search with two to four times the tries found a path more than 0.1 eV lower, or one with no barrier, in 6, where barriers averaged 1.0 eV. Six slower ones hadn't ended, and neither search can find a mechanism that wasn't among its routes.", "On our structures, mostly of non-metals, VASP's single points repeated 133 of r²SCAN+rVV10's barriers to 0.008 eV on average (1% of their mean size), and 159 reaction energies to 0.012 eV (1%). A finer k-mesh moved such values by under 0.01 eV on average (under 1%), and by 0.17 eV at most.", "Energies are electronic ones, extrapolated to no smearing, with no zero-point, thermal or entropy terms and no spin–orbit coupling. They hold for this slab and coverage, and the slab's size wasn't varied for this case."], "reacting_bonds": {"site_and_mechanism": "the Bi adatom takes a top Ge atom's place, and pushes it out onto the surface"}, "outcome": "4 saddles were found on the path.", "values": [{"quantity": "barrier", "definition": "The energy of saddle 1 less that of the surface before the step. It's the path's largest rise from a minimum to a later saddle.", "eV": {"r²SCAN+rVV10": 0.85, "HSE06-D3(BJ)": 0.73, "rev-vdW-DF2": 0.64, "RPBE": 0.72}, "agreement": "The slab's 3 methods with dispersion span 0.21 eV, or 25% of r²SCAN+rVV10's value.", "zero_point_term_to_add_eV": {"r²SCAN+rVV10": -0.02}}, {"quantity": "reverse barrier", "definition": "The energy of saddle 1 less that of the path's end. It's the largest such rise on the way back from the path's end.", "eV": {"r²SCAN+rVV10": 0.85, "HSE06-D3(BJ)": 0.76, "rev-vdW-DF2": 0.63, "RPBE": 0.72}, "agreement": "The slab's 3 methods with dispersion span 0.22 eV, or 26% of r²SCAN+rVV10's value.", "zero_point_term_to_add_eV": {"r²SCAN+rVV10": -0.01}}, {"quantity": "reaction energy", "definition": "The energy of the path's end less that of the surface before the step. It's negative where the step releases energy. The product is the minimum in which this path ends, and may not be the lowest.", "eV": {"r²SCAN+rVV10": 0.0, "HSE06-D3(BJ)": -0.03, "rev-vdW-DF2": 0.01, "RPBE": 0.0}, "agreement": "The slab's 3 methods with dispersion lie on both sides of zero, and span 0.04 eV.", "zero_point_term_to_add_eV": {"r²SCAN+rVV10": 0.0}}, {"quantity": "reaction energy to the lowest product found", "definition": "The same equation's energy, to the lowest product found, which DFT relaxed from a like state that this or another case had reached on the same face. This case's series take this value. In it Ge11 is bonded to Ge12, Ge16 and Ge28; Bi145 is bonded to Ge27, Ge23 and Ge12.", "eV": {"r²SCAN+rVV10": -0.22, "HSE06-D3(BJ)": -0.22, "rev-vdW-DF2": -0.24, "RPBE": -0.24}, "agreement": "The slab's 3 methods with dispersion agree on the sign, and span 0.02 eV, or 9% of r²SCAN+rVV10's value. RPBE, without dispersion, has the same sign as r²SCAN+rVV10."}], "rate_constants": {"about": "log₁₀ of rates in s⁻¹ over one saddle at one site, by harmonic transition-state theory. Each takes its method's energies, and r²SCAN+rVV10's quantum vibrations of the atoms that the zero-point terms cover, with those under 50 cm⁻¹ raised to that. The spread is that of the methods with dispersion. It isn't the whole error, since tunnelling, other paths, anharmonic motion and the other atoms' entropy are left out. None is given where a barrier is too low for the theory, or from a molecule that the method binds by under 3kT. They haven't been checked against measurements, and aren't rates of growth or etching.", "tables": [{"of": "From the surface before the step over saddle 1.", "rates": [{"celsius": 300, "log10_per_second": {"r²SCAN+rVV10": 5.3, "HSE06-D3(BJ)": 6.4, "rev-vdW-DF2": 7.1, "RPBE": 6.4}, "spread_in_decades": 1.8}, {"celsius": 400, "log10_per_second": {"r²SCAN+rVV10": 6.4, "HSE06-D3(BJ)": 7.3, "rev-vdW-DF2": 8.0, "RPBE": 7.4}, "spread_in_decades": 1.6}, {"celsius": 500, "log10_per_second": {"r²SCAN+rVV10": 7.2, "HSE06-D3(BJ)": 8.0, "rev-vdW-DF2": 8.6, "RPBE": 8.1}, "spread_in_decades": 1.4}]}, {"of": "Backwards from the path's end over saddle 1. ", "rates": [{"celsius": 300, "log10_per_second": {"r²SCAN+rVV10": 5.4, "HSE06-D3(BJ)": 6.3, "rev-vdW-DF2": 7.4, "RPBE": 6.6}, "spread_in_decades": 2.0}, {"celsius": 400, "log10_per_second": {"r²SCAN+rVV10": 6.5, "HSE06-D3(BJ)": 7.3, "rev-vdW-DF2": 8.2, "RPBE": 7.5}, "spread_in_decades": 1.7}, {"celsius": 500, "log10_per_second": {"r²SCAN+rVV10": 7.3, "HSE06-D3(BJ)": 8.0, "rev-vdW-DF2": 8.8, "RPBE": 8.2}, "spread_in_decades": 1.5}]}]}, "states": {"about": "All of these are r²SCAN+rVV10's, unless a key names another method. An atom's number is its place in the cell, and a bonded neighbour is any atom within about 1.3 times the sum of the covalent radii, which at a saddle can be a mere contact. Energies count from the surface before the step, with any arriving gas far away. An imaginary wavenumber is from DFT's curvature along a direction that the optimiser's model gave, so its size is a lower limit. Bader's charges are left out where their basins were doubtful, and on a slab with covalent bonds between like atoms, where their signs can mislead. Löwdin's are on another scale, and are too positive by the electrons that their orbitals miss, as their mean shows. Atoms' moments are Hirshfeld's. A slab's gap and edges are those of the whole thin slab at its k-points, surface states and underside included, so they aren't the material's own. Those points omit Γ, so they can overstate even the slab's gap, and serve only to compare states. The dipole is the whole cell's, and is positive where its positive end is on top.", "in_order": [{"state": "the surface before the step", "is": "a minimum", "energy_eV": 0.0, "bonded_neighbours_Å": {"Ge12": "Ge24 2.51, Ge11 2.55, Ge28 2.55, Bi145 2.77", "Bi145": "Ge16 2.74, Ge12 2.77, Ge28 2.80"}, "loewdin_charges_e": {"Ge12": 0.02, "Bi145": 0.25, "mean of all atoms": 0.03}, "moments_muB": {"cell": 1.0, "Ge15": 0.51}, "gap_eV": {"r²SCAN+rVV10": 0.55, "HSE06-D3(BJ)": 0.87}, "band_edges_from_the_vacuum_eV": {"r²SCAN+rVV10": {"highest_filled": -4.86, "lowest_empty": -4.32}, "HSE06-D3(BJ)": {"highest_filled": -4.94, "lowest_empty": -4.07}}, "dipole_e_Å": 0.0}, {"state": "the path's start", "is": "a minimum", "energy_eV": 0.0}, {"state": "saddle 1", "is": "a saddle", "energy_eV": 0.85, "imaginary_wavenumber_per_cm": 71, "bonded_neighbours_Å": {"Ge12": "Ge11 2.45, Ge24 2.61, Bi145 2.59", "Bi145": "Ge12 2.59, Ge28 2.80, Ge24 3.16"}, "loewdin_charges_e": {"Ge12": 0.09, "Bi145": 0.28, "mean of all atoms": 0.03}, "moments_muB": {"cell": 1.0, "Bi145": 0.25, "Ge12": 0.23}, "gap_eV": {"r²SCAN+rVV10": 0.25, "HSE06-D3(BJ)": 0.48}, "dipole_e_Å": -0.05, "other_bonds_since_the_reactants": "Ge24–Bi145 formed, and Ge12–Ge28 and Ge16–Bi145 parted"}, {"state": "intermediate 1", "is": "a minimum", "energy_eV": 0.62, "other_bonds_since_the_reactants": "Ge24–Bi145 formed, and Ge12–Ge28 and Ge16–Bi145 parted"}, {"state": "saddle 2", "is": "a saddle", "energy_eV": 0.68, "imaginary_wavenumber_per_cm": 70, "bonded_neighbours_Å": {"Ge12": "Ge11 2.52, Ge24 2.89, Ge8 2.92, Bi145 2.70", "Bi145": "Ge12 2.70, Ge28 2.74, Ge24 2.82"}, "loewdin_charges_e": {"Ge12": 0.06, "Bi145": 0.2, "mean of all atoms": 0.03}, "moments_muB": {"cell": 1.0, "Ge11": 0.41, "Ge12": 0.21}, "gap_eV": {"r²SCAN+rVV10": 0.41, "HSE06-D3(BJ)": 0.67}, "dipole_e_Å": -0.03, "other_bonds_since_the_reactants": "Ge8–Ge12 and Ge24–Bi145 formed, and Ge12–Ge28 and Ge16–Bi145 parted"}, {"state": "intermediate 2", "is": "a minimum", "energy_eV": 0.57, "other_bonds_since_the_reactants": "Ge7–Ge12, Ge12–Ge23 and Ge24–Bi145 formed, and Ge12–Ge24, Ge12–Ge28 and Ge16–Bi145 parted"}, {"state": "saddle 3", "is": "a saddle", "energy_eV": 0.6, "imaginary_wavenumber_per_cm": 62, "bonded_neighbours_Å": {"Ge12": "Ge11 2.41, Ge7 3.03, Bi145 2.83", "Bi145": "Ge24 2.73, Ge28 2.78, Ge12 2.83"}, "loewdin_charges_e": {"Ge12": 0.06, "Bi145": 0.21, "mean of all atoms": 0.03}, "moments_muB": {"cell": 1.0, "Ge11": 0.31, "Ge12": 0.15}, "gap_eV": {"r²SCAN+rVV10": 0.37, "HSE06-D3(BJ)": 0.63}, "dipole_e_Å": -0.05, "other_bonds_since_the_reactants": "Ge7–Ge12 and Ge24–Bi145 formed, and Ge12–Ge24, Ge12–Ge28 and Ge16–Bi145 parted"}, {"state": "intermediate 3", "is": "a minimum", "energy_eV": 0.15, "other_bonds_since_the_reactants": "Ge7–Ge12, Ge11–Bi145, Ge12–Ge23 and Ge24–Bi145 formed, and Ge12–Ge24, Ge12–Ge28, Ge12–Bi145 and Ge16–Bi145 parted"}, {"state": "saddle 4", "is": "a saddle", "energy_eV": 0.18, "imaginary_wavenumber_per_cm": 41, "bonded_neighbours_Å": {"Ge12": "Ge7 2.41, Ge11 2.57, Ge23 2.96, Ge8 3.02", "Bi145": "Ge24 2.73, Ge28 2.74, Ge11 2.82"}, "loewdin_charges_e": {"Ge12": 0.19, "Bi145": 0.2, "mean of all atoms": 0.03}, "moments_muB": {"cell": 1.0, "Ge12": 0.19, "Ge11": 0.18}, "gap_eV": {"r²SCAN+rVV10": 0.31, "HSE06-D3(BJ)": 0.51}, "dipole_e_Å": -0.04, "other_bonds_since_the_reactants": "Ge7–Ge12, Ge8–Ge12, Ge11–Bi145, Ge12–Ge23 and Ge24–Bi145 formed, and Ge12–Ge24, Ge12–Ge28, Ge12–Bi145 and Ge16–Bi145 parted"}, {"state": "the path's end", "is": "a minimum", "energy_eV": 0.0, "bonded_neighbours_Å": {"Ge12": "Ge7 2.39, Ge8 2.43", "Bi145": "Ge24 2.75, Ge28 2.75, Ge11 2.82"}, "loewdin_charges_e": {"Ge12": 0.09, "Bi145": 0.22, "mean of all atoms": 0.03}, "moments_muB": {"cell": 1.0, "Ge11": 0.49}, "gap_eV": {"r²SCAN+rVV10": 0.54, "HSE06-D3(BJ)": 0.82}, "dipole_e_Å": -0.03, "other_bonds_since_the_reactants": "Ge7–Ge12, Ge8–Ge12, Ge11–Bi145 and Ge24–Bi145 formed, and Ge11–Ge12, Ge12–Ge24, Ge12–Ge28, Ge12–Bi145 and Ge16–Bi145 parted"}]}, "structures": {"about": "Positions in Å of the reacting groups and the atoms that hold them, with the vacuum along +z. The slab is periodic in its plane, so two bonded atoms may be printed a cell apart. The minima and saddles are r²SCAN+rVV10's.", "the path's start": "Ge7 8.99 4.02 14.91; Ge8 11.36 4.03 15.76; Ge11 8.53 8.01 15.78; Ge12 11.03 8.07 15.25; Ge16 11.09 11.90 15.28; Ge23 8.08 6.15 14.14; Ge24 11.89 5.96 14.21; Ge28 11.93 9.98 13.81; Bi145 12.56 9.97 16.54", "saddle 1": "Ge7 8.99 4.00 14.92; Ge8 11.36 3.98 15.78; Ge11 8.13 7.95 15.75; Ge12 10.55 7.58 15.63; Ge16 11.39 12.04 15.76; Ge23 8.02 6.09 14.07; Ge24 11.83 5.84 14.16; Ge28 11.99 10.20 14.14; Bi145 13.05 8.23 15.82", "saddle 2": "Ge7 8.95 3.94 14.91; Ge8 11.32 4.05 15.79; Ge11 8.27 7.89 15.67; Ge12 10.38 6.73 16.41; Ge16 11.41 12.02 15.74; Ge23 8.01 6.04 14.06; Ge24 11.91 5.89 14.12; Ge28 11.94 10.17 14.13; Bi145 12.63 8.07 15.75", "saddle 3": "Ge7 9.06 4.11 15.03; Ge8 11.52 3.96 15.72; Ge11 8.17 8.04 15.45; Ge12 9.57 6.57 16.73; Ge16 11.41 11.98 15.76; Ge23 8.07 6.09 13.98; Ge24 11.97 5.81 14.09; Ge28 11.86 10.05 14.19; Bi145 11.94 7.87 15.89", "saddle 4": "Ge7 8.76 3.92 15.13; Ge8 11.35 4.14 15.75; Ge11 8.78 7.90 15.45; Ge12 8.96 5.70 16.75; Ge16 11.44 12.02 15.72; Ge23 8.16 5.99 13.92; Ge24 11.96 5.90 14.09; Ge28 11.90 10.14 14.11; Bi145 11.57 8.00 15.80", "the path's end": "Ge7 8.53 3.93 15.37; Ge8 11.46 4.01 15.47; Ge11 8.70 7.94 15.44; Ge12 9.88 5.06 16.98; Ge16 11.43 12.01 15.70; Ge23 8.06 5.97 14.08; Ge24 11.95 5.99 14.08; Ge28 11.91 10.11 14.12; Bi145 11.49 8.03 15.86"}, "run_times": ["relaxations with the learned potential PET-MAD and D3(BJ), 5 runs (145 atoms): 58 to 243 s each on 8 vCPUs (AMD EPYC, Intel Xeon).", "a run of our DFT code that needed more memory, 16 runs (145 atoms): 485 to 1,630 s each on 16 vCPUs (AMD EPYC, Intel Xeon).", "r²SCAN+rVV10 relaxation in our DFT code, with the learned potential PET-MAD choosing the steps, 9 runs (145 atoms): 370 to 1,616 s each on 32 vCPUs (AMD EPYC, Intel Xeon).", "r²SCAN+rVV10 single point in our DFT code, with a search for lower electronic states, 19 runs (145 atoms): 314 to 2,086 s each on 16 vCPUs (AMD EPYC, Intel Xeon).", "search for the step's paths with the learned potential PET-MAD and D3(BJ) (145 atoms): 4,726 s on 16 vCPUs (Intel Xeon).", "r²SCAN+rVV10 search for saddles and their ends in our DFT code, with the learned potential PET-MAD choosing the steps (145 atoms): 13,777 s on 32 vCPUs (AMD EPYC).", "r²SCAN+rVV10 relaxation in our DFT code, with the learned potential PET-MAD choosing the steps (145 atoms): 421 s on 16 vCPUs (AMD EPYC).", "rev-vdW-DF2 single point in our DFT code, with a search for lower electronic states, 2 runs (145 atoms): 326 to 441 s each on 16 vCPUs (AMD EPYC 9755, Intel Xeon).", "RPBE single point in our DFT code, with a search for lower electronic states, 2 runs (145 atoms): 207 to 209 s each on 16 vCPUs (AMD EPYC).", "HSE06-D3(BJ) single point in our DFT code, with a search for lower electronic states (145 atoms): 39 s on one H100.", "HSE06-D3(BJ) single point in our DFT code, with a search for lower electronic states (145 atoms): 1,731 s on 32 vCPUs (AMD EPYC 9755).", "rev-vdW-DF2 single points on 5 structures in our DFT code, with a search for lower electronic states (145 atoms): 2,045 s on 16 vCPUs (Intel Xeon).", "RPBE single points on 5 structures in our DFT code, with a search for lower electronic states (145 atoms): 1,567 s on 16 vCPUs (AMD EPYC).", "HSE06-D3(BJ) single points on 5 structures in our DFT code, with a search for lower electronic states (145 atoms): 10,307 s on 32 vCPUs (AMD EPYC 9755).", "r²SCAN+rVV10 force constants by finite differences in our DFT code, 6 runs (145 atoms): 2,718 to 4,183 s each on 32 vCPUs (AMD EPYC 9755, Intel Xeon)."]}